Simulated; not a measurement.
{"formula": "Cs2Sn(IO3)6", "space_group": "R-3", "property": "lattice thermal conductivity", "of": {"temperature_K": 600}, "method": {"name": "the phonons' Boltzmann equation with three-phonon, four-phonon and isotope scattering, and wave-like tunnelling between branches, on forces from r²SCAN", "program": "The DFT code, phono3py 4.13 and FourPhonon 1.3, with our own scripts for the force constants", "known_error": "In our test of r²SCAN near 300 K on 7 crystals with such strongly damped phonons, it was typically a factor of 1.4 from the measured value, and mostly too low."}, "notes": ["The crystal is taken as perfectly ordered, and any mixing of its elements on one kind of site, as in a solid solution, would usually lower the conductivity, and greatly if their masses differ widely.", "The conductivity is a mean over directions, for the perfect lattice as it is at 0 K, whether or not that survives to this temperature.", "The force constants were fitted to the forces in 52 randomly displaced supercells, with Born charges found by perturbation theory with r²SCAN.", "The strongest bonds set the cubic forces' share, which says little of a loosely held atom.", "The carriers' medians are weighted by the heat that each mode carries, and that of the free path needn't be the product of the other two. These medians follow whichever modes still carry the heat, so more scattering can raise them.", "Branches are counted from the lowest at each wavevector.", "The phonons' mesh has 375 wavevectors, and a listed mode's share of the heat is that of all its equivalent wavevectors together. The modes nearest Γ also stand for the longer waves that the mesh misses, so their shares, and those of the lowest frequencies, depend on the mesh. The four-phonon rates are sampled at random, so the lifetime and share of a mode that is scattered mostly that way can be far off.", "Tunnelling between branches is in the conductivity, and is left out of the shares of the heat and of the medians.", "An element's sites are numbered in the order in which the structure lists them.", "Wavevectors q are in the reciprocal axes of the conventional cell.", "The values leave out spin–orbit coupling.", "The remaining notes are on the crystal's structure and ground state.", "The gap in r²SCAN is typically 20 to 30% too narrow, by our tests."], "caution": "Some of these results are doubtful; see the notes after them.", "values": {"conductivity_W_per_m_K": 0.75, "conductivity_by_axis_W_per_m_K": {"a": 0.72, "b": 0.72, "c": 0.81}, "isotopically_pure_conductivity_W_per_m_K": 0.75, "conductivity_in_100_nm_grains_W_per_m_K": 0.71, "conductivity_by_axis_within_one_100_nm_grain_W_per_m_K": {"a": 0.69, "b": 0.69, "c": 0.76}, "frequency_below_which_heat_is_carried_in_100_nm_grains_cm-1": {"50%": 32, "90%": 180}, "percent_of_heat_by_the_lowest_three_branches_in_100_nm_grains": 68, "lattice_thermal_diffusivity_mm2_per_s": 0.34, "isochoric_heat_capacity_MJ_per_m3_K": 2.2, "heat_carriers": {"median_free_path_nm": 7.0, "median_speed_km_per_s": 1.8, "median_lifetime_ps": 3.9, "percent_of_heat_capacity_that_carries_half_the_heat": 0.51}, "frequency_below_which_heat_is_carried_cm-1": {"50%": 28, "90%": 160}, "percent_of_heat_by_frequency_cm-1": {"0 to 50": 73, "50 to 100": 13, "100 to 150": 3, "150 to 200": 3, "200 to 250": 1, "250 to 300": 1, "300 to 350": 1, "350 to 400": 1, "over 400": 4}, "percent_of_heat_by_branch": {"1": 26, "2": 26, "3": 20, "4": 1, "5": 1, "6": 1, "7 to 81": 25}, "modes_that_carry_the_most_heat": [{"branch": 3, "at": "q = (1/5, 0, 0)", "equivalent_wavevectors": 6, "frequency_cm-1": 22, "speed_km_per_s": 3.2, "lifetime_ps": 6.6, "percent_of_heat": 5.6}, {"branch": 2, "at": "q = (1/5, 0, 0)", "equivalent_wavevectors": 6, "frequency_cm-1": 13, "speed_km_per_s": 2.1, "lifetime_ps": 13, "percent_of_heat": 4.5}, {"branch": 1, "at": "q = (1/5, 0, 0)", "equivalent_wavevectors": 6, "frequency_cm-1": 12, "speed_km_per_s": 1.8, "lifetime_ps": 15, "percent_of_heat": 4.0}, {"branch": 3, "at": "q = (0, 1/5, 1/5)", "equivalent_wavevectors": 6, "frequency_cm-1": 28, "speed_km_per_s": 3.1, "lifetime_ps": 4.9, "percent_of_heat": 3.1}, {"branch": 1, "at": "q = (1/5, 0, 1/5)", "equivalent_wavevectors": 6, "frequency_cm-1": 18, "speed_km_per_s": 2.1, "lifetime_ps": 10, "percent_of_heat": 3.1}, {"branch": 2, "at": "q = (0, 1/5, 1/5)", "equivalent_wavevectors": 6, "frequency_cm-1": 18, "speed_km_per_s": 2.1, "lifetime_ps": 9.8, "percent_of_heat": 3.0}, {"branch": 3, "at": "q = (1/5, 0, 1/5)", "equivalent_wavevectors": 6, "frequency_cm-1": 27, "speed_km_per_s": 2.9, "lifetime_ps": 4.9, "percent_of_heat": 2.8}, {"branch": 1, "at": "q = (0, 1/5, 1/5)", "equivalent_wavevectors": 6, "frequency_cm-1": 15, "speed_km_per_s": 1.9, "lifetime_ps": 11, "percent_of_heat": 2.6}], "heat_capacity_weighted_anharmonic_linewidth_percent_of_frequency": 7.8, "that_linewidth_without_four_phonon_scattering_percent": 4.9, "cubic_forces_at_classical_thermal_displacements_percent_of_harmonic": 23, "four_phonon_percent_of_heat_carrying_phonons_scattering": 24, "tunnelling_percent_of_conductivity": 56}, "structure": {"cell": {"a": 11.768, "c": 11.804}, "sites": [["Cs", "6c", 0, 0, 0.3385], ["Sn", "3a", 0, 0, 0], ["I", "18f", 0.0227, 0.4065, 0.7766], ["O", "18f", 0.0348, 0.5738, 0.3598], ["O", "18f", 0.0557, 0.1544, 0.1094], ["O", "18f", 0.0594, 0.5375, 0.13]], "relaxed_in": "r²SCAN", "starting_structure": "a calculated one from the Materials Cloud three-dimensional crystals database, as copied in the data set Massive Atomic Diversity"}, "ground_state": {"method": "r²SCAN", "program": "dft", "energy_above_hull_meV_per_atom": 0, "magnetic_order": "none"}, "notes_on_the_results": {"notes": ["The conductivity would be 18% higher without four-phonon scattering, and unchanged in the relaxation-time approximation.", "Our own correction for the longest sound waves, which phono3py's mesh samples poorly, gives 7% of the conductivity.", "The grains' walls are taken to scatter every phonon. The conductivity in grains includes 0.42 W/(m K) of tunnelling, which was calculated again with the walls' scattering added to the modes' widths. The values by axis within one grain include tunnelling.", "Tunnelling isn't calculated again for the mean values without four-phonon scattering and with one isotope of each element, but is held at 0.42 W/(m K).", "By the fitted force constants, the lowest optical mode at Γ is 47 cm⁻¹, moving the atoms mostly perpendicular to c, with 65% of its kinetic energy on I and 34% on O (25% on O2); and the lowest mode of the waves that double the cell, at q = (1/2, 0, 1/2), is 35 cm⁻¹, with 53% of its kinetic energy on I, 32% on O (12% on O2 and 11% on O3) and 14% on Cs. Under 40 cm⁻¹ the fit can be off by tens of cm⁻¹, and can hide a weak instability. A mode can be low because its atoms are heavy, so these shares needn't show which atom is held most loosely.", "At 600 K its phonons are strongly damped. Heat then also shifts their frequencies, which is left out, and can change the value by a third or more.", "A separate calculation of its harmonic spectrum, by frozen waves, found no imaginary mode at its own wavevectors."]}, "run_times": {"this_property": ["Drawing of randomly displaced supercells: 3 s on 4 vCPUs (Intel Xeon).", "r²SCAN single point, 50 runs: from 7 s (81 atoms, 4 k-points) to 46 s (135 atoms, 4 k-points) on 16 vCPUs, summing to 15 min.", "r²SCAN single point, 6 runs: from 16 s (108 atoms, 1 k-point) to 18 s (81 atoms, 2 k-points) on 4 vCPUs (AMD EPYC), summing to 1.7 min.", "r²SCAN DFPT permittivity and Born charges with their ground state (27 atoms, 3×3×3 k-mesh, further k-points of its own for the field's response): 16 s on 16 vCPUs (Intel Xeon).", "phono3py and FourPhonon, phonon Boltzmann transport with three-phonon scattering and randomly sampled four-phonon processes, after a fit of force constants to given forces (27 atoms, 375 three-phonon q-points): 7.3 min on 16 vCPUs (AMD EPYC).", "Together these used 6.1 vCPU-hours."]}}